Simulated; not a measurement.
{"formula": "Yb2Os2O7", "space_group": "Imma", "property": "relaxed structure and formation energy", "method": {"name": "r²SCAN", "program": "our DFT code", "known_error": "On oxides and halides in our tests, it missed measured formation enthalpies by 0.07 eV per atom and volumes by 1% on average. Its competing phases and elements may have used any of our builds. Put on one zero, their energies agreed within 0.13 meV per atom in nine of ten, but about one magnetic run in fifty ended in another state."}, "notes": ["A learned potential took the relaxation's first steps, and DFT finished it. No distortion of lower symmetry was looked for, except any that an order of spins or orbitals brings, so the crystal may be unstable against one.", "The values with spin–orbit coupling rest on a further run, with no atom moved and the spins started along c. All the others leave it out. In our tests on six compounds, our DFT code and VASP differed by 0.01 eV per atom on average in the coupling's effect on the formation energy.", "The hull is built from a list of measured and predicted phases of these elements, in the same method. Most of those were relaxed by a learned potential and then loosely by DFT, which in a few left the potential's cell as it was.", "In our tests the cohesive energies of 22 transition metals missed by 0.4 eV per atom on average, and a compound carries its elements' errors in proportion.", "The states at the Fermi level are averaged over about 0.1 eV.", "A label such as Yb1 counts that element's sites, in the structure's order.", "The formation energy is relative to fcc Yb, hcp Os and O₂ molecules.", "r²SCAN binds trivalent Yb too weakly, by about 0.6 eV for each Yb atom beyond its usual error, and divalent YbCl₂ by 0.4, in our tests against measurement. It also puts Yb's filled 4f levels too high, which narrows the gap of a compound of divalent Yb or closes it.", "The magnetic orders were compared without spin–orbit coupling, which is strong on Os, and can change which is lowest.", "r²SCAN can give a metal moments that are too large, or that the real one lacks, and can choose the wrong order."], "caution": "Some of these results are doubtful; see the notes after them.", "values": {"formation_energy_eV_per_atom": -2.147, "energy_above_hull_meV_per_atom": 46, "cohesive_energy_eV_per_atom": 5.8, "band_gap_eV": 0.0, "states_at_fermi_level_per_eV_per_atom": 0.83, "unenhanced_sommerfeld_coefficient_mJ_per_K2_per_mol_of_atoms": 1.96, "density_g_per_cm3": 10.6, "volume_Å3_per_atom": 11.94, "magnetic_order": "ferrimagnetic", "kind_of_order_is_decided_in_this_method": false, "net_moment_μB_per_formula_unit": 2.0, "formation_energy_with_spin_orbit_eV_per_atom": -2.165, "band_gap_with_spin_orbit_eV": 0.0, "states_at_fermi_level_with_spin_orbit_per_eV_per_atom": 0.88, "dimensions_of_bonding": 3, "is_polar": false, "nearest_neighbours_Å": {"Os–O": 1.95, "Yb–O": 2.16}, "neighbours": {"Yb1": "8 O (2 at 2.16, 4 at 2.40 and 2 at 2.76 Å) [distorted YbO₈ hexagonal bipyramid]", "Yb2": "8 O (4 at 2.32 and 4 at 2.55 Å) [YbO₈ cube; 2 more O at 3.38 Å]", "Os1": "6 O (4 at 2.01 and 2 at 2.02 Å) [OsO₆ octahedron, angles 77 to 103°]", "Os2": "6 O (2 at 1.95 and 4 at 1.97 Å) [OsO₆ octahedron, angles 82 to 98°]", "O1": "2 Os at 1.95 Å (137° apart) and 2 Yb at 2.76 Å", "O2": "1 Os at 2.02 Å and 3 Yb (1 at 2.16 and 2 at 2.32 Å)", "O3": "2 Os at 1.97 and 2.01 Å (130° apart) and 2 Yb at 2.40 and 2.55 Å"}, "shortest_distances_of_other_pairs_Å": {"Yb–Os": 3.56, "Yb–Yb": 3.59, "Os–Os": 3.59}, "lowest_mixture_of_other_formulas": [{"formula": "Yb3OsO7", "space_group": "Cmcm", "share_of_atoms": 0.667, "formation_energy_eV_per_atom": -2.756, "structure_is_by_analogy": true}, {"formula": "OsO2", "space_group": "P4_2/mnm", "share_of_atoms": 0.318, "formation_energy_eV_per_atom": -1.048, "structure_is_from": "the Materials Project"}, {"formula": "Os", "share_of_atoms": 0.015}], "energy_above_that_mixture_meV_per_atom": 24}, "structure": {"cell": {"a": 7.252, "b": 10.17, "c": 7.124}, "sites": [["Yb", "4a", 0, 0, 0], ["Yb", "4c", 0.25, 0.25, 0.25], ["Os", "4b", 0, 0, 0.5], ["Os", "4d", 0.25, 0.25, 0.75], ["O", "4e", 0, 0.25, 0.8494], ["O", "8h", 0, 0.1076, 0.2622], ["O", "16j", 0.2168, 0.1173, 0.5524]], "relaxed_in": "r²SCAN", "before_relaxation": {"source": "a guess, made by putting other elements into another crystal's structure, and relaxing or resizing it with learned potentials", "space_group": "Imma", "cell": {"a": 7.254, "b": 10.237, "c": 7.093}, "sites": [["Yb", "4a", 0, 0, 0], ["Yb", "4c", 0.25, 0.25, 0.25], ["Os", "4b", 0, 0, 0.5], ["Os", "4d", 0.25, 0.25, 0.75], ["O", "4e", 0, 0.25, 0.8468], ["O", "8h", 0, 0.1086, 0.2615], ["O", "16j", 0.2184, 0.1163, 0.5514]]}}, "notes_on_the_results": {"notes": ["Through its 8 O, Yb1 shares edges with 4 Yb and 6 Os, and corners with 2 Yb and 2 Os. Through its 8 O, Yb2 shares edges with 6 Yb and 6 Os. Through its 6 O, Os1 shares edges with 6 Yb, and corners with 2 Yb and 4 Os (Os–O–Os 130°). Through its 6 O, Os2 shares edges with 6 Yb, and corners with 6 Os (Os–O–Os 130 to 137°).", "The crystal lies 46 meV per atom above another structure of this formula, one built by analogy in space group Fd-3m. That structure has a formation energy of −2.193 eV per atom and 11.9 Å³ per atom, and is listed with 22 atoms in its primitive cell. On its own mesh of k-points, that structure's gap is zero in r²SCAN (a full calculation may find another magnetic order, and a gap that differs by about 1 eV).", "The relaxed crystal is itself among the listed phases, one built by analogy with a form of Ca₂Os₂O₇.", "The magnetic order is undecided, since the lowest states are too close to rank with confidence.", "With an open 4f shell on Yb, the crystal may really have a gap: in our tests r²SCAN left none in NaYbS₂, to which HSE06 gave 2.2 eV."]}, "run_times": {"relaxation_and_ground_state": ["The learned potential PET-MAD, first guess at the structure, which DFT may not use (22 atoms): 11 s on 4 vCPUs (AMD EPYC).", "Our DFT code, r²SCAN single point, 2 runs (22 atoms): 21 s (5×5×5 k-mesh, light settings) and 41 s (45 k-points, spin-polarised) on 4 vCPUs (Intel Xeon).", "Our DFT code, r²SCAN single point, 80 runs (spin-polarised): from 10 s (22 atoms, 5×5×5 k-mesh, light settings) to 2.8 min (44 atoms, 192 k-points) on 16 vCPUs, summing to 51 min.", "Our DFT code, r²SCAN relaxation, 10 runs (spin-polarised): from 40 s (22 atoms, 5×5×5 k-mesh, 8 steps) to 2.6 min (22 atoms, 384 k-points, 9 steps) on 16 vCPUs (Intel Xeon), summing to 16 min.", "Our DFT code, r²SCAN single point with band energies, 3 runs (22 atoms, 384 k-points, spin-polarised): from 35 s (bands at 11 k-points) to 95 s (bands at 153 k-points) on 16 vCPUs (Intel Xeon), summing to 3.0 min.", "Our DFT code, r²SCAN single point with density of states (22 atoms, 4×4×4 k-mesh, 8×8×8 k-mesh for the density of states, spin-polarised): 26 s on 16 vCPUs (Intel Xeon).", "Our DFT code, r²SCAN+SOC single point with density of states (22 atoms, 4×4×4 k-mesh, 8×8×8 k-mesh for the density of states): 83 s on 16 vCPUs (Intel Xeon).", "Together these used 19 vCPU-hours."]}}